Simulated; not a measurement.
{"formula": "Ca3Ni2O6", "space_group": "I4/mmm", "property": "band gap", "method": {"name": "HSE06, without phonons or spin–orbit coupling", "program": "dft", "known_error": "In our tests HSE06 left no gap in two magnets that are measured to have one of about 1 eV or more."}, "notes": ["The calculation keeps the crystal's symmetry, so it could miss a gap that needs orbitals or charges to order, or atoms to pair.", "The remaining notes are on the crystal's structure and ground state.", "r²SCAN+U can choose the wrong magnetic order, or give one to a crystal that really has none."], "caution": "The crystal's structure or ground state is in some doubt; see the notes after the results.", "structure": {"cell": {"a": 3.702, "c": 18.864}, "sites": [["Ca", "2a", 0, 0, 0], ["Ca", "4e", 0, 0, 0.1817], ["Ni", "4e", 0, 0, 0.4014], ["O", "4e", 0, 0, 0.3008], ["O", "8g", 0, 0.5, 0.0826]], "relaxed_in": "r²SCAN+U (U = 2.4 eV on Ni)", "starting_structure": "a guess, made by putting other elements into a known structure and scaling its cell"}, "values": {"band_gap_eV": 0.0, "sizes_of_the_largest_moments_within_atomic_spheres_μB": {"Ni": 0.83, "O": 0.17}}, "ground_state": {"method": "r²SCAN+U", "program": "dft", "energy_above_hull_meV_per_atom": 98, "band_gap_eV": 0.0, "magnetic_order": "antiferromagnetic"}, "notes_on_the_results": {"notes": ["The valence and conduction bands overlap, by at least 0.07 eV.", "The remaining notes are on the crystal's structure and ground state.", "The crystal lies 98 meV per atom above another structure of this formula, one built by analogy in space group R-3c.", "The Ni ions lie on a symmetry axis and, by a rough count from the net moment, may have their d level partly filled, and no run started from a Jahn–Teller distortion that alternates from ion to ion. So r²SCAN+U could have missed a gap that needs such a distortion, or an order of the orbitals or charges.", "The crystal comes out as a metal with its U, which suits insulators: a U favours moments, and an order of charges or orbitals that would open a gap can be missed."]}, "run_times": {"this_property": ["HSE06 single point with band energies, 2 runs (22 atoms, 50 k-points, bands at 8 k-points, spin-polarised): 7.6 to 7.9 min each on 16 vCPUs (AMD EPYC).", "PBEsol+U single point, 6 runs (22 atoms, 16 k-points, spin-polarised): 9 to 17 s each on 4 vCPUs (AMD EPYC), summing to 72 s.", "PBEsol+U search for the lowest filling of the orbitals (22 atoms, 16 k-points, spin-polarised, light settings): 44 s on 4 vCPUs (AMD EPYC).", "Together these used 4.3 vCPU-hours."]}}